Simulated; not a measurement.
{"formula": "BaCoF4", "space_group": "Cmc2_1", "property": "a calculation that gave no result", "of": "the electronic and static permittivities, Born charges and optical vibrations at Γ", "method": {"name": "the dielectric response, starting from the crystal as relaxed in RPBE", "program": "our DFT code", "in_general": "Perturbation theory gives the electronic permittivity and, except in most magnets, the Born charges. Where it can't take the ground state's functional, another stands in. Harmonic vibrations give the ions' part. Against measurements, r²SCAN's electronic permittivity was typically 5% off (HSE06's 2%), at worst 31% high or 66% low, and the top frequency 3%. Across 120 crystals, r²SCAN's static permittivity was typically 4% off below 20, and 21% above. Our DFT code gives the electrons' response and force constants. A repeat uses VASP. Our own scripts take slopes where runs give only forces or Berry phases, impose symmetry and sum rules, find the modes, and apply Gonze and Lee's formulas."}, "notes": ["Its times may leave out other runs that it had begun."], "structure": {"cell": {"a": 4.281, "b": 15.354, "c": 6.037}, "sites": [["Ba", "4a", 0, 0.1495, 0], ["Co", "4a", 0, 0.4149, 0.0476], ["F", "4a", 0, 0.0805, 0.563], ["F", "4a", 0, 0.3018, 0.2361], ["F", "4a", 0, 0.3414, 0.7664], ["F", "4a", 0, 0.4699, 0.3718]], "relaxed_in": "RPBE", "starting_structure": "a measured one from the Crystallography Open Database"}, "notes_on_the_results": {"notes": ["The electrons settled in another state."]}, "run_times": {"this_calculation": ["Our DFT code, RPBE DFPT Γ-point phonons, permittivity and Born charges with their ground state (24 atoms, 60 k-points, 144-point k-mesh for the field's response in a reduced basis, spin-polarised): 31 min on 16 vCPUs (AMD EPYC)."]}}